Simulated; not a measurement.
{"formula": "HfAs2O7", "space_group": "P2_1/c", "property": "point defect", "of": {"defect": "N on O's site", "site": ["O", "4e", 0.4621, 0.0665, 0.3649]}, "method": {"name": "HSE06 supercell at one k-point, with the atoms held where r²SCAN left them after a search in PBEsol, and corrected for its size", "program": "VASP 6.6.1, with our DFT code for the band gap and the permittivities, and pydefect 0.10.1 for the correction"}, "notes": ["The remaining notes are on the crystal's structure and ground state.", "The gap in r²SCAN is typically 20 to 30% too narrow, by our tests."], "caution": "Some of these results are doubtful; see the notes after them.", "structure": {"cell": {"a": 5.423, "b": 13.27, "c": 10.186, "beta": 121.48}, "sites": [["Hf", "4e", 0.1314, 0.1531, 0.345], ["As", "4e", 0.2828, 0.6865, 0.5653], ["As", "4e", 0.3901, 0.0204, 0.69], ["O", "4e", 0.0191, 0.6768, 0.3828], ["O", "4e", 0.1395, 0.5282, 0.2186], ["O", "4e", 0.1822, 0.7457, 0.1666], ["O", "4e", 0.2676, 0.1197, 0.5729], ["O", "4e", 0.3294, 0.5623, 0.6314], ["O", "4e", 0.4036, 0.2233, 0.9112], ["O", "4e", 0.4621, 0.0665, 0.3649]], "relaxed_in": "r²SCAN", "starting_structure": "a guess, made by putting other elements into another crystal's structure, and relaxing or resizing it with learned potentials"}, "values": {"host_band_gap_eV": 6.24, "stable_charges": [3, 2, 1, 0, -1], "further_charges_may_be_stable": true, "transition_levels": [{"charges": "+3/+2", "above_valence_band_eV": 1.42, "below_conduction_band_eV": 4.83}, {"charges": "+2/+1", "above_valence_band_eV": 1.95, "below_conduction_band_eV": 4.3}, {"charges": "+1/0", "above_valence_band_eV": 2.14, "below_conduction_band_eV": 4.1}, {"charges": "0/-1", "above_valence_band_eV": 3.09, "below_conduction_band_eV": 3.16}]}, "ground_state": {"method": "r²SCAN", "program": "our DFT code", "energy_above_hull_meV_per_atom": 0, "magnetic_order": "none"}, "notes_on_the_results": {"notes": ["Charges from +3 to −1 were calculated, in a supercell of 80 atoms whose images lie 10.2 Å apart. There, at one mean-value k-point, away from Γ, VASP relaxed 17 defect structures with PBEsol, and then, with r²SCAN, the best at each charge that the defect held. A relaxation stops, often at its first step in the second functional, once it is predicted to gain under 4 meV more in the first or 8 meV in the second, and that gain is counted. One that runs out of steps may have up to 50 meV left. The size correction (after Kumagai and Oba) uses a static permittivity of 8.0 to 8.5 by axis. Of three sites it is on the one that is lowest at a charge of −1, by 0.03 and 0.03 eV in PBEsol. Its other charges were started only there, and on another site its levels may differ. Of the seven sites that O has, only three were calculated.", "VASP then ran HSE06 on five of the defect's structures and on the perfect cell, with the atoms held. Those are the states that were stable in r²SCAN or might become so, and the hybrid hasn't tested any other charge. The valence-band top is the perfect cell's highest level, moved by r²SCAN's step from its k-point to the true top, and the gap of 6.2 eV is HSE06's by our DFT code. These values leave out spin–orbit coupling, which hardly changes the ground state's gap.", "As the Fermi level rises through the gap, the defect's charge goes from +3 to +2, then +1, then 0, then −1. (+3/+2) lies 1.42 eV above the valence-band top and 4.83 eV below the conduction-band bottom. (+2/+1) lies 1.95 eV above the valence-band top and 4.30 eV below the conduction-band bottom. (+1/0) lies 2.14 eV above the valence-band top and 4.10 eV below the conduction-band bottom. (0/−1) lies 3.09 eV above the valence-band top and 3.16 eV below the conduction-band bottom.", "Counting from the valence-band top, the study from r²SCAN's energies, in the same gap, has (+3/+2) at 1.39 eV; (+2/0) at 1.93 eV; (0/−1) at 3.07 eV.", "At a charge of −1, it has 1 As at 1.66 Å and 1 Hf at 1.96 Å, where O had 1 As at 1.66 Å and 1 Hf at 2.05 Å. At a charge of 0, with one unpaired electron and 83% of the atoms' spin on one N, it has 1 As at 1.74 Å and 1 Hf at 2.15 Å, where O had 1 As at 1.66 Å and 1 Hf at 2.05 Å, and lies 0.3 Å off the site. At a charge of +1, it has 1 O at 1.51 Å and 1 As at 1.80 Å, where O had 1 As at 1.66 Å and 1 Hf at 2.05 Å (of which 1 Hf is now 2.30 Å away), and lies 0.8 Å off the site, and one O atom has moved 0.8 Å towards the defect's site. At a charge of +2, with one unpaired electron and 66% of the atoms' spin on one N, it has 1 O at 1.36 Å, where O had 1 As at 1.66 Å and 1 Hf at 2.05 Å (of which 1 Hf is now 2.43 Å away and 1 As is now 1.93 Å away), and lies 0.8 Å off the site, and one O atom has moved 1.0 Å towards the defect's site. At a charge of +3, it has 1 O at 1.21 Å, where O had 1 As at 1.66 Å and 1 Hf at 2.05 Å (of which 1 Hf is now 2.46 Å away and 1 As is now 2.09 Å away), and lies 0.9 Å off the site, and one As atom has moved 1.2 Å away from the defect's site.", "At a charge of +3, HSE06 leaves a force of 1.9 eV/Å, net of any in the perfect cell, on an atom, so that state might gain up to some tenths of an eV by relaxing.", "No charge more positive than +3 was calculated, though it may reach one, so a level may be missing. Only the nearest neighbours are listed, so longer bonds may be left out.", "The charge +1 is stable by only 0.10 eV, which is within this method's error, so it may not be stable at all. HSE06 often makes so wide a gap too narrow, by a few tenths of an eV or, in the widest, by over 2 eV, so levels may lie further from one edge or both than is given, and one just inside the true gap may be missed."], "on_the_method": {"known_error": "Only two deep acceptors' levels were checked, which were 0.06 and 0.13 eV deeper than measured."}}, "run_times": {"this_property": ["Our DFT code, r²SCAN single point (40 atoms, 24 k-points): 13 s on 16 vCPUs (AMD EPYC).", "Our DFT code, HSE06 single point (40 atoms, 12 k-points): 2.5 min on 32 vCPUs (AMD EPYC).", "Our DFT code, r²SCAN single point with band energies (40 atoms, 40 k-points, bands at 4 k-points): 18 s on 16 vCPUs (AMD EPYC).", "Our DFT code, r²SCAN DFPT Γ-point phonons, permittivity and Born charges with their ground state (40 atoms, 24 k-points, further k-points of its own for the field's response): 3.9 min on 16 vCPUs (AMD EPYC).", "pydefect, finite-size charge corrections, 22 runs: 1 to 4 s each on 4 vCPUs, summing to 53 s.", "Its runs, timed or not, include those on the perfect crystal, and the semilocal search for the defect's structures."]}}